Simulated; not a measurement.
{"material": "ScCo on Si(111)", "family": "metallic compounds on silicon and germanium", "design": {"semiconductor": "Si", "face": "(111)", "contact": "ScCo"}, "name": "ScCo on Si(111)", "semiconductor": "Si", "semiconductor_face": "(111)", "contact": "ScCo", "contact_structure": "relaxed from COD 1523971", "contact_space_group": "Pm-3m", "spin": "none, so any magnetic order is left out", "terminating_element": null, "segregated_element": null, "method": "Periodic cells of alternating semiconductor and contact, each with two interfaces and its own orientation of the contact, which takes the strain. The learned potential PET-MAD chose each cell's endings and arrangement. Our DFT code then relaxed all but the semiconductor's middle in r²SCAN (PAW, 480 eV). A barrier joins r²SCAN's Fermi level to the bulk's HSE06 band edges through the electrostatic potential in that middle, with spin–orbit coupling in the valence edge. It and the interface energy are means of the cell's two interfaces. The interface energy is against the bulk semiconductor and the strained contact, whose strain energy is the learned potential's, at the chemical potentials given, which are in the middle of any range that is left free, and against the pure element for any added atoms. That with no reservoir has each cell at the potentials that favour it least, of those that the two crystals allow. A relaxation has settled once its forces are under 0.12 eV/Å and the next step promises under 0.03 eV, or once they are under 0.35 eV/Å and two steps have gained under 0.03 eV.", "check_against_measurements": {"summary": "This method failed its comparison with measurements on such contacts. Against published barriers of 12 compound contacts on Si and Ge, half of them sputtered nitrides and most with one reading, it was 0.30 eV off (root mean square). The difference between two contacts was 0.36 eV off, which is worse than the 0.26 eV of predicting none, and had the right sign in only 7 of 18 pairs that differ by 0.2 eV or more. Three of the nitrides, including the worst miss, had an amorphous layer at the interface, which the calculation lacks, but it fails without them too. SiGe and interface energies are unchecked. So these values are this method's, and aren't known to be a real contact's.", "properties": {}}, "notes": ["every interface is clean and at 0 K; the search lets the outer 3 to 4 Å of each crystal mix, which for a reactive metal can take up most or all of the contact, as that may be only 11 Å thick", "the search is short and can miss the lowest arrangement, and the barriers have no image lowering or band bending", "the k-mesh is shifted to leave out the zone's centre, so states at a band's very edge aren't sampled; a negative barrier means that the Fermi level lies in the band, and its size is rough", "VASP supplied the band edges' small steps from the k-mesh to the true extrema, and the spin–orbit shift"], "caution": "Some of these results are doubtful; see the notes after them.", "electron_barrier_eV": 0.21, "hole_barrier_eV": 0.91, "hse06_band_gap_eV": 1.12, "interface_energy_J_per_m2": -0.23, "interface_energy_with_no_reservoir_J_per_m2": -0.15, "values_are": "means over the cells", "cells_without_a_result": 0, "barrier_standard_error_eV": 0.12, "barrier_standard_error_is": "from the difference between a cell's two interfaces", "chemical_potentials_against_the_elements_eV": {"Si": 0.0, "Sc": -0.32, "Co": -0.32}, "cells": [{"contact_face": "(111)", "contact_strains_percent": [0.1, 0.1], "area_angstrom2": 51.3, "formula": "Co24Sc25Si63", "electron_barrier_eV": 0.11, "hole_barrier_eV": 1.01, "interface_energy_J_per_m2": -0.08, "k_mesh": [4, 4, 1], "largest_force_eV_per_angstrom": 0.028, "relaxation_settled": true, "thickest_mixed_layer_angstrom": 2.6, "contact_atoms": 49, "contact_atoms_over_3.6_angstrom_from_the_semiconductors": 27, "structure_from_the_learned_potential": {"lattice_angstrom": [[7.693, 0.0, 0.0], [-3.846, 6.662, 0.0], [-1.22, 0.918, 37.747]], "species": ["Sc", "Sc", "Sc", "Co", "Co", "Co", "Sc", "Sc", "Sc", "Co", "Co", "Si", "Si", "Si", "Si", "Co", "Si", "Si", "Si", "Sc", "Sc", "Si", "Si", "Si", "Si", "Si", "Si", "Si", "Si", "Si", "Si", "Si", "Si", "Si", "Si", "Si", "Si", "Si", "Si", "Si", "Si", "Si", "Si", "Si", "Si", "Si", "Si", "Si", "Si", "Si", "Si", "Si", "Si", "Si", "Si", "Si", "Si", "Si", "Si", "Si", "Si", "Si", "Si", "Si", "Si", "Si", "Si", "Si", "Si", "Sc", "Sc", "Si", "Si", "Si", "Si", "Si", "Co", "Co", "Co", "Si", "Si", "Si", "Sc", "Sc", "Sc", "Co", "Co", "Co", "Sc", "Sc", "Sc", "Co", "Co", "Co", "Sc", "Sc", "Sc", "Co", "Co", "Co", "Sc", "Sc", "Sc", "Co", "Co", "Co", "Sc", "Sc", "Sc", "Co", "Co", "Co"], "cartesian_positions_angstrom": [[5.544, 1.444, -15.311], [-2.137, 5.833, -15.182], [1.655, 3.615, -15.133], [0.557, 1.427, -14.377], [0.311, 5.748, -14.332], [4.169, 3.751, -14.181], [2.847, 6.077, -13.433], [3.333, 1.453, -13.23], [-1.147, 3.328, -13.083], [-1.935, 5.988, -12.589], [1.543, 3.548, -12.346], [0.698, 1.355, -12.182], [0.298, 5.515, -12.143], [3.881, 4.163, -11.94], [6.032, 1.05, -11.419], [-3.459, 6.312, -10.671], [2.624, 2.64, -10.576], [-1.969, 4.489, -10.554], [2.717, 0.219, -10.55], [1.885, 5.428, -9.981], [-0.141, 2.481, -9.831], [-3.768, 6.63, -8.444], [3.787, 0.033, -8.333], [2.04, 3.239, -8.248], [5.68, 3.437, -8.262], [5.789, 1.125, -7.557], [-0.001, 4.461, -7.493], [3.818, 4.517, -7.41], [1.899, 1.057, -7.407], [1.923, 1.11, -5.104], [0.0, 4.442, -5.104], [5.77, 1.11, -5.104], [3.846, 4.442, -5.104], [3.846, 2.221, -4.318], [1.923, 5.552, -4.318], [0.0, 2.221, -4.318], [-1.923, 5.552, -4.318], [3.846, 2.221, -1.963], [1.923, 5.552, -1.963], [0.0, 2.221, -1.963], [-1.923, 5.552, -1.963], [-1.923, 3.331, -1.178], [-3.846, 6.662, -1.178], [1.923, 3.331, -1.178], [0.0, 6.662, -1.178], [-1.923, 3.331, 1.178], [-3.846, 6.662, 1.178], [1.923, 3.331, 1.178], [0.0, 6.662, 1.178], [0.0, 4.442, 1.963], [1.923, 1.11, 1.963], [3.846, 4.442, 1.963], [5.77, 1.11, 1.963], [0.0, 4.442, 4.318], [1.923, 1.11, 4.318], [3.846, 4.442, 4.318], [5.77, 1.11, 4.318], [1.923, 5.552, 5.104], [3.846, 2.221, 5.104], [-1.923, 5.552, 5.104], [0.0, 2.221, 5.104], [-0.002, 2.296, 7.429], [3.792, 2.186, 7.446], [1.978, 5.514, 7.462], [-1.956, 5.522, 7.516], [-0.03, 0.107, 8.201], [0.07, 6.64, 8.212], [5.681, 3.216, 8.317], [1.958, 3.33, 8.38], [-0.274, 4.53, 9.886], [2.159, 0.927, 10.126], [7.115, 0.648, 10.433], [5.698, 2.68, 10.804], [-2.704, 5.171, 10.912], [4.829, 0.021, 10.961], [2.228, 3.41, 10.943], [0.17, 2.485, 11.487], [2.774, 5.451, 11.586], [-0.88, 6.383, 12.236], [3.956, 1.934, 12.282], [0.631, 4.61, 12.486], [0.61, 0.23, 12.534], [-2.106, 4.247, 13.446], [5.7, 0.189, 13.705], [1.692, 2.392, 13.696], [4.271, 2.277, 14.542], [0.397, 4.581, 14.675], [0.497, 0.102, 14.727], [2.992, 0.063, 15.398], [3.047, 4.557, 15.455], [-0.811, 2.338, 15.547], [1.743, 2.337, 16.34], [-2.106, 4.542, 16.28], [5.591, 0.102, 16.332], [0.48, 0.097, 17.298], [4.285, 2.307, 17.223], [0.466, 4.571, 17.284], [3.03, 4.546, 18.115], [3.024, 0.106, 18.119], [-0.818, 2.33, 18.131], [1.767, 2.337, 19.026], [-2.117, 4.52, 19.02], [5.587, 0.125, 19.017], [0.465, 0.096, 19.91], [4.308, 2.331, 19.892], [0.468, 4.553, 19.92], [2.998, 4.58, 20.795], [3.021, 0.079, 20.765], [-0.778, 2.324, 20.759], [1.787, 2.342, 21.738], [-2.102, 4.514, 21.721], [5.565, 0.132, 21.691]]}, "structure_relaxed_in_r2scan": {"lattice_angstrom": [[7.693, 0.0, 0.0], [-3.846, 6.662, 0.0], [-1.19, 0.938, 37.748]], "species": ["Sc", "Sc", "Sc", "Co", "Co", "Co", "Sc", "Sc", "Sc", "Co", "Co", "Si", "Si", "Si", "Si", "Co", "Si", "Si", "Si", "Sc", "Sc", "Si", "Si", "Si", "Si", "Si", "Si", "Si", "Si", "Si", "Si", "Si", "Si", "Si", "Si", "Si", "Si", "Si", "Si", "Si", "Si", "Si", "Si", "Si", "Si", "Si", "Si", "Si", "Si", "Si", "Si", "Si", "Si", "Si", "Si", "Si", "Si", "Si", "Si", "Si", "Si", "Si", "Si", "Si", "Si", "Si", "Si", "Si", "Si", "Sc", "Sc", "Si", "Si", "Si", "Si", "Si", "Co", "Co", "Co", "Si", "Si", "Si", "Sc", "Sc", "Sc", "Co", "Co", "Co", "Sc", "Sc", "Sc", "Co", "Co", "Co", "Sc", "Sc", "Sc", "Co", "Co", "Co", "Sc", "Sc", "Sc", "Co", "Co", "Co", "Sc", "Sc", "Sc", "Co", "Co", "Co"], "cartesian_positions_angstrom": [[5.507, 1.415, -15.324], [-2.186, 5.834, -15.18], [1.63, 3.594, -15.124], [0.494, 1.407, -14.401], [0.277, 5.741, -14.337], [4.126, 3.75, -14.212], [2.777, 6.096, -13.411], [3.392, 1.411, -13.188], [-1.181, 3.297, -13.166], [-1.985, 6.003, -12.641], [1.598, 3.565, -12.366], [0.724, 1.385, -12.212], [0.208, 5.412, -12.124], [3.904, 4.192, -11.964], [6.064, 1.138, -11.414], [-3.421, 6.347, -10.67], [2.623, 2.623, -10.609], [-1.91, 4.522, -10.622], [2.769, 0.199, -10.571], [1.851, 5.522, -10.037], [-0.134, 2.562, -9.868], [-3.772, 6.655, -8.456], [3.796, 0.046, -8.299], [2.048, 3.263, -8.242], [5.676, 3.406, -8.252], [5.783, 1.134, -7.535], [-0.013, 4.463, -7.49], [3.842, 4.544, -7.422], [1.893, 1.073, -7.411], [1.923, 1.11, -5.104], [0.0, 4.442, -5.104], [5.77, 1.11, -5.104], [3.846, 4.442, -5.104], [3.846, 2.221, -4.318], [1.923, 5.552, -4.318], [0.0, 2.221, -4.318], [-1.923, 5.552, -4.318], [3.846, 2.221, -1.963], [1.923, 5.552, -1.963], [0.0, 2.221, -1.963], [-1.923, 5.552, -1.963], [-1.923, 3.331, -1.178], [-3.846, 6.662, -1.178], [1.923, 3.331, -1.178], [0.0, 6.662, -1.178], [-1.923, 3.331, 1.178], [-3.846, 6.662, 1.178], [1.923, 3.331, 1.178], [0.0, 6.662, 1.178], [0.0, 4.442, 1.963], [1.923, 1.11, 1.963], [3.846, 4.442, 1.963], [5.77, 1.11, 1.963], [0.0, 4.442, 4.318], [1.923, 1.11, 4.318], [3.846, 4.442, 4.318], [5.77, 1.11, 4.318], [1.923, 5.552, 5.104], [3.846, 2.221, 5.104], [-1.923, 5.552, 5.104], [0.0, 2.221, 5.104], [-0.014, 2.298, 7.431], [3.801, 2.186, 7.458], [1.997, 5.506, 7.467], [-1.939, 5.542, 7.51], [-0.014, 0.114, 8.218], [0.09, 6.635, 8.241], [5.678, 3.25, 8.308], [1.949, 3.311, 8.4], [-0.35, 4.519, 9.962], [2.139, 0.922, 10.186], [7.079, 0.638, 10.468], [5.65, 2.634, 10.857], [-2.771, 5.167, 10.948], [4.804, 0.028, 11.002], [2.167, 3.425, 10.956], [0.115, 2.489, 11.545], [2.728, 5.459, 11.613], [-0.9, 6.417, 12.264], [3.928, 1.916, 12.373], [0.633, 4.643, 12.514], [0.596, 0.194, 12.562], [-2.059, 4.174, 13.416], [5.713, 0.208, 13.728], [1.659, 2.393, 13.683], [4.269, 2.273, 14.598], [0.401, 4.578, 14.71], [0.506, 0.102, 14.755], [3.004, 0.082, 15.399], [3.052, 4.559, 15.432], [-0.799, 2.351, 15.567], [1.75, 2.347, 16.351], [-2.103, 4.556, 16.305], [5.604, 0.118, 16.351], [0.486, 0.102, 17.297], [4.295, 2.337, 17.227], [0.47, 4.585, 17.285], [3.028, 4.562, 18.12], [3.033, 0.124, 18.126], [-0.811, 2.343, 18.144], [1.766, 2.346, 19.03], [-2.114, 4.542, 19.026], [5.59, 0.133, 19.018], [0.461, 0.112, 19.918], [4.309, 2.34, 19.892], [0.466, 4.565, 19.929], [3.003, 4.582, 20.803], [3.02, 0.095, 20.779], [-0.793, 2.339, 20.759], [1.755, 2.344, 21.725], [-2.104, 4.54, 21.72], [5.573, 0.117, 21.694]]}}, {"contact_face": "(100)", "contact_strains_percent": [6.1, 2.1], "area_angstrom2": 64.1, "formula": "Co30Sc27Si78", "electron_barrier_eV": 0.31, "hole_barrier_eV": 0.81, "interface_energy_J_per_m2": -0.38, "rough_electron_barriers_at_the_semiconductors_upper_and_lower_faces_from_the_field_in_its_middle_eV": [0.08, 0.55], "depth_of_the_deepest_atom_whose_bonding_differs_from_the_bulks_angstrom": 4.0, "k_mesh": [4, 4, 1], "largest_force_eV_per_angstrom": 0.108, "relaxation_settled": true, "thickest_mixed_layer_angstrom": 2.8, "contact_atoms": 57, "contact_atoms_over_3.6_angstrom_from_the_semiconductors": 24, "structure_from_the_learned_potential": {"lattice_angstrom": [[0.0, 6.662, 0.0], [-9.616, -3.331, 0.0], [3.94, 1.61, 36.485]], "species": ["Co", "Co", "Co", "Co", "Co", "Co", "Sc", "Sc", "Sc", "Sc", "Sc", "Sc", "Si", "Si", "Si", "Co", "Co", "Si", "Co", "Co", "Si", "Si", "Co", "Si", "Si", "Co", "Co", "Sc", "Si", "Si", "Si", "Si", "Si", "Si", "Si", "Si", "Si", "Si", "Si", "Si", "Si", "Si", "Si", "Si", "Si", "Si", "Si", "Si", "Si", "Si", "Si", "Si", "Si", "Si", "Si", "Si", "Si", "Si", "Si", "Si", "Si", "Si", "Si", "Si", "Si", "Si", "Si", "Si", "Si", "Si", "Si", "Si", "Si", "Si", "Si", "Si", "Si", "Si", "Si", "Si", "Si", "Si", "Si", "Si", "Si", "Si", "Si", "Si", "Sc", "Si", "Sc", "Si", "Si", "Si", "Si", "Co", "Co", "Co", "Co", "Si", "Co", "Si", "Si", "Si", "Si", "Sc", "Sc", "Sc", "Sc", "Sc", "Sc", "Co", "Co", "Co", "Co", "Co", "Co", "Sc", "Sc", "Sc", "Sc", "Sc", "Sc", "Co", "Co", "Co", "Co", "Co", "Co", "Sc", "Sc", "Sc", "Sc", "Sc", "Sc"], "cartesian_positions_angstrom": [[-0.897, 1.351, -14.743], [-7.245, 1.426, -14.72], [-7.199, -1.983, -14.722], [-4.126, 1.358, -14.604], [-0.884, 4.779, -14.708], [-4.108, 4.772, -14.406], [-8.764, -0.314, -13.587], [-2.451, 3.028, -13.522], [-8.861, 3.1, -13.332], [-2.458, -0.179, -13.156], [-5.823, 2.985, -13.028], [-5.726, -0.236, -12.906], [-0.583, 4.524, -11.964], [-3.834, 4.543, -11.883], [-0.772, 1.602, -11.901], [-7.926, 1.116, -11.72], [-7.808, -1.636, -11.588], [-3.794, 1.76, -11.294], [-2.092, 3.252, -10.863], [-0.19, 6.431, -10.785], [-7.649, 3.005, -10.733], [-5.744, 4.434, -10.558], [-4.31, -0.301, -10.523], [-2.191, 5.432, -10.279], [-6.717, -0.047, -10.25], [-5.768, 2.025, -10.199], [-2.149, 0.961, -9.723], [-9.306, -0.806, -9.704], [-2.049, 3.316, -8.515], [-0.048, 6.603, -8.471], [-3.831, -0.011, -8.321], [-5.739, 3.406, -8.287], [-7.542, 0.025, -7.975], [-5.633, 1.202, -7.447], [-0.039, 4.431, -7.498], [-1.881, 1.135, -7.454], [-7.73, -2.269, -7.449], [-3.811, 4.467, -7.435], [-7.693, -2.221, -5.104], [-3.846, 4.442, -5.104], [-5.77, 1.11, -5.104], [0.0, 4.442, -5.104], [-1.923, 1.11, -5.104], [-5.77, -1.11, -4.318], [-1.923, 5.552, -4.318], [-3.846, 2.221, -4.318], [-7.693, 2.221, -4.318], [0.0, 2.221, -4.318], [-5.77, -1.11, -1.963], [-1.923, 5.552, -1.963], [-3.846, 2.221, -1.963], [-7.693, 2.221, -1.963], [0.0, 2.221, -1.963], [-3.846, 0.0, -1.178], [0.0, 6.662, -1.178], [-1.923, 3.331, -1.178], [-5.77, 3.331, -1.178], [-7.693, 0.0, -1.178], [-3.846, 0.0, 1.178], [0.0, 6.662, 1.178], [-1.923, 3.331, 1.178], [-5.77, 3.331, 1.178], [-7.693, 0.0, 1.178], [-1.923, 1.11, 1.963], [-7.693, -2.221, 1.963], [0.0, 4.442, 1.963], [-3.846, 4.442, 1.963], [-5.77, 1.11, 1.963], [-1.923, 1.11, 4.318], [-7.693, -2.221, 4.318], [0.0, 4.442, 4.318], [-3.846, 4.442, 4.318], [-5.77, 1.11, 4.318], [0.0, 2.221, 5.104], [-5.77, -1.11, 5.104], [-7.693, 2.221, 5.104], [-1.923, 5.552, 5.104], [-3.846, 2.221, 5.104], [-5.753, -1.051, 7.417], [-7.753, 2.26, 7.448], [-1.905, 5.49, 7.464], [-0.028, 2.218, 7.472], [-3.801, 2.209, 7.492], [-5.753, 3.393, 8.196], [-3.807, -0.052, 8.242], [-7.695, 0.011, 8.226], [-0.09, 0.019, 8.334], [-1.904, 3.303, 8.381], [-7.702, 2.679, 10.14], [-5.41, 4.359, 10.356], [-4.429, 1.749, 10.496], [-3.566, -0.77, 10.536], [-7.656, -0.261, 10.559], [-1.625, 3.025, 10.779], [-0.53, -0.024, 10.855], [-2.299, 1.047, 11.69], [-9.347, -1.394, 11.682], [-1.9, 5.089, 11.776], [-5.57, -0.628, 11.859], [-9.369, 0.944, 11.932], [-5.644, 3.205, 12.199], [-7.299, -2.025, 12.158], [-6.687, 1.262, 12.202], [-3.309, 3.171, 12.66], [-3.451, -0.442, 13.001], [-8.208, 2.863, 13.92], [-1.485, 1.337, 14.152], [-8.091, -0.355, 14.132], [-4.968, 1.408, 14.219], [-1.488, 4.639, 14.336], [-5.235, 4.68, 14.327], [-3.307, -0.338, 15.543], [-3.242, 3.015, 15.602], [-0.235, 6.382, 15.861], [-6.471, 2.952, 15.865], [-0.258, 2.949, 15.934], [-6.367, -0.258, 15.99], [-4.843, 1.362, 17.203], [-8.157, 1.347, 17.056], [-1.735, 4.68, 17.342], [-4.852, 4.659, 17.259], [-8.116, -1.998, 17.105], [-1.756, 1.33, 17.296], [-3.312, -0.336, 18.781], [-6.533, -0.337, 18.72], [-0.13, 2.988, 18.774], [-3.302, 3.013, 18.788], [-6.531, 3.013, 18.708], [-0.129, 6.346, 18.781], [-4.955, 1.352, 20.103], [-8.141, 1.338, 20.075], [-1.684, 4.67, 20.376], [-4.927, 4.674, 20.214], [-8.16, -1.998, 20.236], [-1.726, 1.341, 20.391]]}, "structure_relaxed_in_r2scan": {"lattice_angstrom": [[0.0, 6.662, 0.0], [-9.616, -3.331, 0.0], [3.95, 1.635, 36.549]], "species": ["Co", "Co", "Co", "Co", "Co", "Co", "Sc", "Sc", "Sc", "Sc", "Sc", "Sc", "Si", "Si", "Si", "Co", "Co", "Si", "Co", "Co", "Si", "Si", "Co", "Si", "Si", "Co", "Co", "Sc", "Si", "Si", "Si", "Si", "Si", "Si", "Si", "Si", "Si", "Si", "Si", "Si", "Si", "Si", "Si", "Si", "Si", "Si", "Si", "Si", "Si", "Si", "Si", "Si", "Si", "Si", "Si", "Si", "Si", "Si", "Si", "Si", "Si", "Si", "Si", "Si", "Si", "Si", "Si", "Si", "Si", "Si", "Si", "Si", "Si", "Si", "Si", "Si", "Si", "Si", "Si", "Si", "Si", "Si", "Si", "Si", "Si", "Si", "Si", "Si", "Sc", "Si", "Sc", "Si", "Si", "Si", "Si", "Co", "Co", "Co", "Co", "Si", "Co", "Si", "Si", "Si", "Si", "Sc", "Sc", "Sc", "Sc", "Sc", "Sc", "Co", "Co", "Co", "Co", "Co", "Co", "Sc", "Sc", "Sc", "Sc", "Sc", "Sc", "Co", "Co", "Co", "Co", "Co", "Co", "Sc", "Sc", "Sc", "Sc", "Sc", "Sc"], "cartesian_positions_angstrom": [[-0.922, 1.346, -14.772], [-7.256, 1.402, -14.765], [-7.22, -1.993, -14.775], [-4.131, 1.354, -14.689], [-0.915, 4.74, -14.724], [-4.101, 4.747, -14.485], [-8.765, -0.333, -13.609], [-2.482, 2.985, -13.509], [-8.87, 3.096, -13.355], [-2.494, -0.175, -13.139], [-5.82, 2.939, -13.016], [-5.717, -0.261, -12.934], [-0.582, 4.531, -11.998], [-3.864, 4.527, -11.874], [-0.784, 1.585, -11.895], [-7.895, 1.098, -11.812], [-7.819, -1.641, -11.618], [-3.758, 1.782, -11.137], [-2.08, 3.272, -10.844], [-0.223, 6.416, -10.796], [-7.67, 2.984, -10.792], [-5.783, 4.445, -10.596], [-4.326, -0.309, -10.523], [-2.215, 5.442, -10.276], [-6.731, -0.044, -10.29], [-5.796, 2.012, -10.214], [-2.077, 0.954, -9.638], [-9.286, -0.746, -9.752], [-2.04, 3.305, -8.509], [-0.073, 6.635, -8.484], [-3.834, -0.029, -8.312], [-5.738, 3.402, -8.332], [-7.542, 0.058, -7.992], [-5.621, 1.198, -7.437], [-0.044, 4.456, -7.506], [-1.942, 1.133, -7.414], [-7.732, -2.251, -7.471], [-3.811, 4.454, -7.436], [-7.693, -2.221, -5.104], [-3.846, 4.442, -5.104], [-5.77, 1.11, -5.104], [0.0, 4.442, -5.104], [-1.923, 1.11, -5.104], [-5.77, -1.11, -4.318], [-1.923, 5.552, -4.318], [-3.846, 2.221, -4.318], [-7.693, 2.221, -4.318], [0.0, 2.221, -4.318], [-5.77, -1.11, -1.963], [-1.923, 5.552, -1.963], [-3.846, 2.221, -1.963], [-7.693, 2.221, -1.963], [0.0, 2.221, -1.963], [-3.846, 0.0, -1.178], [0.0, 6.662, -1.178], [-1.923, 3.331, -1.178], [-5.77, 3.331, -1.178], [-7.693, 0.0, -1.178], [-3.846, 0.0, 1.178], [0.0, 6.662, 1.178], [-1.923, 3.331, 1.178], [-5.77, 3.331, 1.178], [-7.693, 0.0, 1.178], [-1.923, 1.11, 1.963], [-7.693, -2.221, 1.963], [0.0, 4.442, 1.963], [-3.846, 4.442, 1.963], [-5.77, 1.11, 1.963], [-1.923, 1.11, 4.318], [-7.693, -2.221, 4.318], [0.0, 4.442, 4.318], [-3.846, 4.442, 4.318], [-5.77, 1.11, 4.318], [0.0, 2.221, 5.104], [-5.77, -1.11, 5.104], [-7.693, 2.221, 5.104], [-1.923, 5.552, 5.104], [-3.846, 2.221, 5.104], [-5.737, -1.043, 7.411], [-7.752, 2.251, 7.423], [-1.875, 5.508, 7.473], [-0.011, 2.212, 7.48], [-3.78, 2.225, 7.497], [-5.748, 3.393, 8.194], [-3.79, -0.052, 8.254], [-7.68, 0.0, 8.238], [-0.046, 0.014, 8.376], [-1.882, 3.315, 8.405], [-7.639, 2.561, 10.116], [-5.409, 4.297, 10.368], [-4.418, 1.654, 10.571], [-3.599, -0.878, 10.503], [-7.666, -0.282, 10.577], [-1.628, 3.049, 10.801], [-0.419, -0.11, 10.97], [-2.231, 1.05, 11.702], [-9.367, -1.36, 11.668], [-1.942, 5.104, 11.808], [-5.592, -0.651, 11.816], [-9.395, 0.941, 11.989], [-5.706, 3.18, 12.201], [-7.341, -2.06, 12.139], [-6.717, 1.218, 12.241], [-3.331, 3.136, 12.681], [-3.498, -0.359, 12.947], [-8.272, 2.812, 13.893], [-1.482, 1.339, 14.158], [-8.112, -0.394, 14.137], [-5.035, 1.419, 14.278], [-1.551, 4.655, 14.333], [-5.227, 4.704, 14.294], [-3.342, -0.31, 15.591], [-3.285, 3.019, 15.647], [-0.255, 6.379, 15.878], [-6.478, 3.008, 15.896], [-0.282, 3.005, 15.948], [-6.4, -0.278, 16.001], [-4.893, 1.377, 17.244], [-8.167, 1.363, 17.084], [-1.743, 4.69, 17.35], [-4.888, 4.681, 17.269], [-8.153, -1.978, 17.149], [-1.761, 1.342, 17.297], [-3.31, -0.319, 18.821], [-6.562, -0.331, 18.775], [-0.148, 3.0, 18.811], [-3.31, 3.022, 18.82], [-6.559, 3.034, 18.764], [-0.149, 6.364, 18.808], [-4.98, 1.351, 20.144], [-8.164, 1.347, 20.124], [-1.705, 4.686, 20.402], [-4.95, 4.678, 20.239], [-8.178, -1.989, 20.29], [-1.728, 1.352, 20.404]]}}], "notes_on_the_results": {"notes": ["at electron barriers under 0.11 eV the Fermi level is inside r²SCAN's own conduction band, whose electrons may hold the barrier up", "in all of its cells the two crystals have mixed, so the interface isn't abrupt: the barrier there is that of the mixed layer found, and not of the contact's own crystal and face, and the interface energy includes the heat of that reaction, as far as this thin cell and short search let it go", "the search could add or remove atoms at the chemical potentials given, as if from a reservoir, and the interface energy includes what that gained; had the two crystals been their only source, with pure elements left over, the same cells would give −0.15 J/m², or less if those elements reacted in turn"]}, "run_times": ["structure search with the learned potential PET-MAD, 2 runs (112 to 135 atoms): 591 to 998 s each on 16 vCPUs (AMD EPYC).", "r²SCAN relaxation in our DFT code, 2 runs (112 to 135 atoms): 92 to 137 s each on 16 vCPUs (AMD EPYC).", "r²SCAN single point in our DFT code (112 atoms): 580 s on 16 vCPUs (Intel Xeon).", "r²SCAN single point in our DFT code (135 atoms): 133 s on 16 vCPUs (AMD EPYC)."]}